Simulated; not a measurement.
{"formula": "Ba(O2)5", "space_group": "P4/mmm", "property": "magnetic ground state among collinear orders", "method": {"name": "r²SCAN+rVV10", "program": "dft", "known_error": "On insulators without a U in our tests, it told rightly whether a magnet has a net moment or is an antiferromagnet in 124 of 135, missed measured ordered moments by 0.4 μB on average, and gave an order to 9 of 22 that really have none. Its competing phases and elements may have used one too. Put on one zero, their energies agreed within 0.13 meV per atom in nine of ten, but about one magnetic run in fifty ended in another state."}, "notes": ["The moments are spins alone, and a site's is that within a sphere whose radius is about 0.4 of its atom's shortest bond.", "A label such as O1 counts that element's sites, in the structure's order.", "A real form can lie above another if it is made at high pressure or temperature. DFT can also misrank two forms, as r²SCAN puts rutile above anatase, and hcp Co above bcc.", "Where the moments lie on non-metals, the gap in r²SCAN+rVV10 can be far narrower than a hybrid functional's."], "caution": "Some of these results are doubtful; see the notes after them.", "values": {"magnetic_order": "antiferromagnetic", "kind_of_order_is_decided_in_this_method": false, "net_moment_μB_per_formula_unit": 0.0, "site_moments_μB": {"O1": [0.57, -0.57], "O2": [0.16, -0.16]}, "list_of_orders": [{"order": "the ground state's order (spins opposed in all of the O2–O2 pairs at 3.04 Å, all of the O1–O1 pairs at 3.93 Å, all of the O2–O2 pairs at 4.61 Å, none at 4.90 Å and none of the O1–O1 pairs at 6.15 Å)", "energy_meV_per_magnetic_atom": -0.5}, {"order": "parallel spins", "energy_meV_per_magnetic_atom": 0}, {"order": "spins opposed in none of the O2–O2 pairs at 3.04 Å, none of the O1–O1 pairs at 3.93 Å, all of the O2–O2 pairs at 4.90 Å and half of the O1–O1 pairs at 6.15 Å (0.2 to 0.6 μB on only 3/5 of the O)", "energy_meV_per_magnetic_atom": 132}]}, "structure": {"cell": {"a": 6.147, "c": 5.133}, "sites": [["Ba", "1a", 0, 0, 0], ["O", "2h", 0.5, 0.5, 0.1176], ["O", "8s", 0.3989, 0, 0.2035]], "relaxed_in": "r²SCAN+rVV10", "starting_structure": "a calculated one from the Alexandria database"}, "ground_state": {"method": "r²SCAN+rVV10", "program": "dft", "energy_above_hull_meV_per_atom": 189}, "notes_on_the_results": {"notes": ["By their coarse meshes of k-points, the list's energies can be several meV off.", "Another structure of this formula, one from the Materials Project in space group P4/mcc, lies 22 meV per atom below the crystal.", "The magnetic order is undecided, since the lowest states are too close to rank with confidence. One of them has a net moment of 4.0 μB per formula unit, and the values are for another. Spins are parallel out to 1.21 Å, and opposed in all of the O1–O1 pairs at 3.93 Å and in all at 5.13 Å. That leaves out the O atoms with smaller moments. The spins form (001) layers 1.2 to 3.9 Å apart, two up and two down.", "This is the lowest state found from 12 collinear starts. The list's distances and energies, per magnetic atom, are from rougher runs with fewer k-points, on the structure relaxed from parallel spins. With the full k-points, and relaxed only where that promised a gain, this state lies 0.5 meV per magnetic atom below parallel spins. Relaxing this order promised next to no gain, so its structure is the one to which the parallel start relaxed. The list leaves out further states, from +132 up. The atoms that count as magnetic here are 1/5 of the O."]}}